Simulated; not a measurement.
{"formula": "GdOs2Al2B", "space_group": "P4/mmm", "property": "Mössbauer parameters", "of": {"nucleus": "189Os"}, "method": {"name": "r²SCAN", "program": "dft", "known_error": "These runs use the DFT code's usual PAW data, as the ground state did."}, "notes": ["The parameters are for atoms at rest. Velocities are for the γ ray of 36.2 keV. The coupling is eQVzz, for the ground level's tabulated quadrupole moment Q of +860 mb (Stone, IAEA, INDC(NDS)-0833, 2021).", "The hyperfine field rests on the calculated magnetic order, leaves out its orbital and dipolar parts, which can be as large, and isn't given as a value. It has hardly been tested at this nucleus, and may be several times off.", "The isomer shift is against a source of ¹⁸⁹Ir, from the density at the nucleus by a straight line that is fitted to the measured shifts of 5 sites. So few sites, none of them in an alloy, make the known error itself unsure, and three of them are complex ions, which we calculated in salts of our own choice. We haven't compared this nucleus's calculated couplings with measured ones.", "Spin–orbit coupling is left out, which can move the gradients at and beside Gd and Os. In our tests it moved some heavy elements' by next to nothing, and Bi's in Bi₂Se₃ by over half.", "The gradients are those of the magnetic state, whose order, uneven filling of the orbitals or slight distortion can give a site a gradient or an asymmetry that the structure's symmetry forbids.", "Where the asymmetry is near 1, the signs and Vzz's axis say little.", "The remaining notes are on the crystal's structure and ground state.", "r²SCAN can choose the wrong magnetic order in a metal."], "values": {"sites": {"Os": {"isomer_shift_mm_per_s": 0.11, "quadrupole_coupling_mm_per_s": -15.01, "Vzz_1e21_V_per_m2": -21.1, "asymmetry": 0.94, "Vzz_axis": "at right angles to c (towards a neighbouring B)", "contact_hyperfine_field_T": null}}}, "structure": {"cell": {"a": 4.2, "c": 5.475}, "sites": [["Gd", "1a", 0, 0, 0], ["Os", "2e", 0, 0.5, 0.5], ["Al", "2h", 0.5, 0.5, 0.2379], ["B", "1b", 0, 0, 0.5]], "relaxed_in": "r²SCAN", "starting_structure": "a calculated one, made by putting other elements into a structure from the Materials Project or the Crystallography Open Database and relaxing it with the learned potential PET-OMat"}, "ground_state": {"method": "r²SCAN", "program": "dft", "energy_above_hull_meV_per_atom": 15, "magnetic_order": "ferromagnetic"}, "notes_on_the_results": {"notes": ["At Os the calculation gives a contact hyperfine field of −23.6 T, counted as positive along the crystal's net spin moment.", "By Löwdin's projections in the DFT code, Os's d orbitals hold 7.13 electrons, and dxy + dx²−y² − (dxz + dyz)/2 − dz² is +0.37, with z along the axis of Vzz. These counts move charge from anions to cations, so they compare only between sites with like neighbours, and to about 0.03 electron. A positive imbalance makes Vzz more positive, but uneven p orbitals, which aren't counted, often outweigh it."]}, "run_times": {"this_property": ["r²SCAN single point with electric field gradients (6 atoms, 3,920 k-points, spin-polarised): 2.2 min on 4 vCPUs (Intel Xeon).", "r²SCAN single point with electric field gradients on a coarser k-mesh as a check (6 atoms, 1,936 k-points, spin-polarised): 1.9 min on 4 vCPUs (Intel Xeon).", "r²SCAN single point (6 atoms, 864 k-points, spin-polarised): 36 s on 4 vCPUs (AMD EPYC).", "Together these used 19 vCPU-minutes."]}}